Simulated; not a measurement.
{"formula": "GdCuSi", "space_group": "P6_3/mmc", "property": "magnetic moments under pressure", "method": {"name": "r²SCAN, from cells of slightly less and more volume with the shape and atoms relaxed, at 0 K", "program": "dft", "known_error": "In our tests of r²SCAN on three strongly magnetic metals, the net moment's fall with pressure was within 12% of the measured one in two of them, but three times too small in YFe₂, and in 29 crystals whose d ln m/d ln V was 1 or more, another meta-GGA found no magnetic order in half, and typically differed by a factor of two in the rest."}, "notes": ["The remaining notes are on the crystal's structure and ground state.", "r²SCAN can choose the wrong magnetic order in a metal."], "caution": "The crystal's structure or ground state is in some doubt; see the notes after the results.", "values": {"log_moment_slope_with_log_volume": 0.3, "hydrostatic_bulk_modulus_GPa": 86.7}, "structure": {"cell": {"a": 4.092, "c": 7.911}, "sites": [["Gd", "2a", 0, 0, 0], ["Cu", "2c", "1/3", "2/3", 0.25], ["Si", "2d", "1/3", "2/3", 0.75]], "relaxed_in": "r²SCAN", "starting_structure": "a calculated one from the Materials Project"}, "ground_state": {"method": "r²SCAN", "program": "dft", "energy_above_hull_meV_per_atom": 0, "magnetic_order": "ferromagnetic", "kind_of_order_is_decided_in_this_method": false}, "notes_on_the_results": {"notes": ["With 2% less and more volume (steps of 0.02 in ln V), and the shape and atoms relaxed, in the same magnetic order, the pressure changes by +1.81 and −1.65 GPa, which is a bulk modulus of 86.7 GPa. Each 1% of volume changes a by 0.04% and c by 0.93%.", "The integral of the spin density's size, which is 2.47 μB per atom, changes by −0.51% when squeezed and by +0.70% when stretched, so d ln m/d ln V is 0.30. The net moment changes by −0.053 and +0.071 μB per formula unit.", "The remaining notes are on the crystal's structure and ground state.", "Learned potentials relaxed some other structures of this formula and put them higher, and DFT didn't calculate them, so one may still be lower.", "The magnetic order is undecided, since the lowest states are too close to rank with confidence."]}, "run_times": {"this_property": ["r²SCAN relaxation in a fixed cell, 7 runs (6 atoms, 1,008 k-points, spin-polarised, 1 step): 11 to 15 s each on 16 vCPUs (AMD EPYC), summing to 88 s."]}}